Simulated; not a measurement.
{"formula": "BaNb2As2", "space_group": "I4/mmm", "property": "relaxed structure and formation energy", "method": {"name": "r²SCAN", "program": "dft", "known_error": "On compounds other than oxides and halides in our tests, it missed measured formation enthalpies by 0.06 eV per atom and volumes by 1.6% on average. Its competing phases and elements may have used any of our builds. Put on one zero, their energies agreed within 0.13 meV per atom in nine of ten, but about one magnetic run in fifty ended in another state."}, "notes": ["A learned potential took the relaxation's first steps, and DFT finished it. No distortion of lower symmetry was looked for, except any that an order of spins or orbitals brings, so the crystal may be unstable against one.", "The hull is built from a list of measured and predicted phases of these elements, in the same method. Most of those were relaxed by a learned potential and then loosely by DFT, which in a few left the potential's cell as it was.", "In our tests the cohesive energies of 22 transition metals missed by 0.4 eV per atom on average, and a compound carries its elements' errors in proportion.", "The states at the Fermi level are averaged over about 0.1 eV.", "The formation energy is relative to bcc Ba, bcc Nb and black As (not its usual form).", "Our list of phases has no other structure of this formula, so none was compared."], "structure": {"cell": {"a": 4.066, "c": 14.307}, "sites": [["Ba", "2a", 0, 0, 0], ["Nb", "4d", 0, 0.5, 0.25], ["As", "4e", 0, 0, 0.3701]], "relaxed_in": "r²SCAN", "before_relaxation": {"source": "a calculated one from the Alexandria database", "space_group": "I4/mmm", "cell": {"a": 4.087, "c": 14.276}, "sites": [["Ba", "2a", 0, 0, 0], ["Nb", "4d", 0, 0.5, 0.25], ["As", "4e", 0, 0, 0.3713]]}}, "values": {"formation_energy_eV_per_atom": -0.901, "energy_above_hull_meV_per_atom": 21, "cohesive_energy_eV_per_atom": 5.03, "band_gap_eV": 0.0, "states_at_fermi_level_per_eV_per_atom": 0.44, "unenhanced_sommerfeld_coefficient_mJ_per_K2_per_mol_of_atoms": 1.03, "density_g_per_cm3": 6.64, "volume_Å3_per_atom": 23.65, "magnetic_order": "none", "dimensions_of_bonding": 3, "is_polar": false, "nearest_neighbours_Å": {"Nb–As": 2.66, "Ba–As": 3.42}, "neighbours": {"Ba": "8 As at 3.42 Å [BaAs₈ cube]", "Nb": "4 As at 2.66 Å and 4 Nb at 2.87 Å [NbAs₄ tetrahedron, angles 100 to 115°]", "As": "4 Nb at 2.66 Å and 4 Ba at 3.42 Å"}, "lowest_mixture_of_other_formulas": [{"formula": "Nb2As", "space_group": "Pnnm", "share_of_atoms": 0.48, "formation_energy_eV_per_atom": -0.64, "structure_is_by_analogy": true}, {"formula": "Ba5As4", "space_group": "Cmce", "share_of_atoms": 0.36, "formation_energy_eV_per_atom": -1.357, "structure_is_by_analogy": true}, {"formula": "NbAs", "space_group": "I4_1md", "share_of_atoms": 0.16, "formation_energy_eV_per_atom": -0.792, "structure_is_from": "the Materials Project"}], "energy_above_that_mixture_meV_per_atom": 21}, "notes_on_the_results": {"notes": ["Through its 8 As, Ba shares faces with 4 Ba, edges with 4 Ba and 8 Nb, and corners with 16 Nb. Through its 4 As, Nb shares edges with 4 Ba and 4 Nb, and corners with 8 Ba and 4 Nb (Nb–As–Nb 100°).", "No lower state came from starting with parallel spins."]}, "run_times": {"relaxation_and_ground_state": ["The learned potential PET-MAD, first guess at the structure, which DFT may not use (5 atoms): 13 s on 4 vCPUs (AMD EPYC).", "r²SCAN single point, 5 runs (5 atoms): from 6 s (288 k-points, light settings) to 13 s (288 k-points, spin-polarised, light settings) on 4 vCPUs (AMD EPYC), summing to 48 s.", "r²SCAN relaxation (5 atoms, 400 k-points, 4 steps): 13 s on 4 vCPUs (AMD EPYC).", "r²SCAN single point with band energies (5 atoms, 400 k-points, bands at 172 k-points): 21 s on 4 vCPUs (AMD EPYC).", "Together these used 6.3 vCPU-minutes."]}}